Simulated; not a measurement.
{"formula": "Sr2Au3Ga4Sb", "space_group": "P-4m2", "property": "orbital make-up of the electronic states", "method": {"name": "r²SCAN, with Löwdin's projections of the states", "program": "our DFT code", "known_error": "In our tests on 61 crystals, our DFT code and VASP agreed within 0.05 eV on a centre and 1 point on a share nine times in ten, but another choice of orbitals often changes a share by 10 to 60% of itself, and typically moves a centre by 0.1 eV, or by 0.3 for an early metal's d and 0.7 for a metal's p."}, "notes": ["Our DFT code projects the states on free atoms' orbitals, made orthogonal by Löwdin's method, and our own script averages over energy, so counts and shares are approximate.", "A shell's centre is the mean energy of the middle 80% of its filled states, over all its element's atoms, and its marks are the means around their 10% and 90% points. Its count includes its share of the bonds, so a formally empty shell has one too.", "Energies are from the Fermi level, and states are counted down to −12 eV, or −17 for Ga 4s, Ga 4p, Sb 5s and Sb 5p. A shell may have gaps between its marks, so its centre is a mean and needn't be a level. Weight in a distant band can pull a mark far out, and the centre too.", "Densities of states are of both spins, and are converged to about 5%, except beside narrow peaks and in dips. Those at the Fermi level are averaged over about 0.1 eV, so beside a steep edge they take in its tail.", "The rest of the states lies in shells that aren't named, such as most elements' outer s, or in no orbital, as between the atoms. Most metals' empty p shells aren't projected on, so their neighbours' counts and shares take in part of that weight.", "The empty d shell of Sr is projected on for the shares, and not for the counts.", "The d shell of Sr is wide enough to take in part of the neighbours' states, so its weight at the Fermi level can be too high.", "These states are calculated without spin–orbit coupling, which would split Au 5d and Sb 5p."], "structure": {"cell": {"a": 4.51, "c": 10.972}, "sites": [["Sr", "2g", 0, 0.5, 0.2583], ["Au", "1a", 0, 0, 0], ["Au", "2g", 0, 0.5, 0.6224], ["Ga", "1c", 0.5, 0.5, 0.5], ["Ga", "1d", 0, 0, 0.5], ["Ga", "2g", 0, 0.5, 0.8528], ["Sb", "1b", 0.5, 0.5, 0]], "relaxed_in": "r²SCAN", "starting_structure": "a calculated one from the Alexandria database"}, "values": {"filled_shells": {"Au 5d": {"electrons_per_atom": 9.6, "centre_eV": -5.07, "lower_mark_eV": -6.1, "upper_mark_eV": -3.8}, "Ga 4s": {"electrons_per_atom": 1.4, "centre_eV": -6.21, "lower_mark_eV": -9.3, "upper_mark_eV": -1.5}, "Ga 4p": {"electrons_per_atom": 2.4, "centre_eV": -3.12, "lower_mark_eV": -7.4, "upper_mark_eV": -0.4}, "Sb 5s": {"electrons_per_atom": 1.6, "centre_eV": -9.63, "lower_mark_eV": -11.6, "upper_mark_eV": -2.9}, "Sb 5p": {"electrons_per_atom": 3.4, "centre_eV": -3.97, "lower_mark_eV": -7.8, "upper_mark_eV": -1.0}}, "states_at_the_fermi_level_per_eV_per_atom": 0.31, "mean_states_per_eV_per_atom_in_ranges_from_the_fermi_level": {"−1.5 to 0 eV": 0.4, "−0.3 to 0 eV": 0.41, "0 to 0.3 eV": 0.3, "0 to 1.5 eV": 0.29}, "shares_at_the_fermi_level_percent": {"Ga 4p": 45, "Sr 4d": 22, "Sb 5p": 8, "Au 5d": 8, "Ga 4s": 6, "Sb 5s": 1, "the rest": 10}, "states_at_the_fermi_level_per_eV_per_atom_of_its_element": {"Sr 4d": 0.35, "Au 5d": 0.08, "Ga 4s": 0.048, "Ga 4p": 0.35, "Sb 5s": 0.037, "Sb 5p": 0.25}}, "ground_state": {"method": "r²SCAN", "program": "our DFT code", "energy_above_hull_meV_per_atom": 68, "magnetic_order": "none"}, "notes_on_the_results": {"notes": ["Within 1.5 eV of the Fermi level the density of states, per eV and atom and averaged over about 0.1 eV, is highest (0.52) at −0.70 eV. It stays above half of that from −1.53 to +0.97 eV, which reaches beyond those 1.5 eV. Within 1.5 eV of the Fermi level it is lowest (0.17) at +1.15 eV."]}, "run_times": {"this_property": ["Our DFT code, r²SCAN single point with density of states, 2 runs (10 atoms, 256 k-points, 1,350-point k-mesh for the density of states): 28 to 32 s each on 16 vCPUs (AMD EPYC).", "Of these, the runs added for the analysis of the shells (methods run: r²SCAN) used 8.5 vCPU-minutes.", "Of these, the runs added for the analysis of the Fermi level (methods run: r²SCAN) used 7.5 vCPU-minutes.", "A calculation may also rest on runs that weren't added for it."]}}